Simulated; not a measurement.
{"formula": "Nd2Cu2Cd", "space_group": "Cmmm", "property": "Bader charges", "method": {"name": "r²SCAN, with Bader's analysis of the density", "program": "our DFT code", "known_error": "In our tests on ten compounds of lanthanides with 4f in the core, our DFT code's charge on the lanthanide was 0.03 to 0.08 e higher than VASP's, and no other element's differed by more."}, "notes": ["A Bader charge is not an oxidation state: in a salt it's usually smaller, and in an alloy it also counts how the atoms share the space.", "Our own script averages the atoms' charges, and gives any maximum of the density on a bond between two like atoms of a non-metal or metalloid to those atoms.", "Electrons between the atoms, as in an electride, count as an atom's unless the density has a maximum there.", "The remaining notes are on the crystal's structure and ground state.", "Nd is calculated as trivalent, with its 4f electrons held in the core, so their moment and levels are left out. Its PAW file is pslibrary's, regenerated with an added f projector that was set by agreement with VASP."], "structure": {"cell": {"a": 4.236, "b": 14.485, "c": 3.739}, "sites": [["Nd", "4i", 0, 0.1326, 0], ["Cu", "4j", 0, 0.2969, 0.5], ["Cd", "2c", 0.5, 0, 0.5]], "relaxed_in": "r²SCAN", "starting_structure": "a calculated one from the Materials Project"}, "values": {"mean_charges_e": {"Nd": 1.34, "Cu": -0.88, "Cd": -0.92}, "mean_basin_volumes_Å3": {"Nd": 22.1, "Cu": 19.7, "Cd": 31.0}}, "ground_state": {"method": "r²SCAN", "program": "our DFT code", "energy_above_hull_meV_per_atom": 0, "magnetic_order_without_4f_moments": "none"}, "run_times": {"this_property": ["Our DFT code, r²SCAN single point with Bader charges (5 atoms, 792 k-points): 33 s on 4 vCPUs (AMD EPYC)."]}}